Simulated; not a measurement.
{"formula": "NaYCoWO6", "space_group": "P2_1", "property": "Bader charges", "method": {"name": "r²SCAN+U (U = 2.3 eV on Co and 3 eV on W), with Bader's analysis of the density", "program": "our DFT code", "known_error": "In our tests on over 100 crystals, our DFT code's and VASP's mean charges of an element differed by 0.01 e in the median, and by about 0.3 e at most, in perchlorates, where our DFT code's match a calculation with all the electrons."}, "notes": ["Sites are numbered by element in the order of the structure's list, and are given only where an element's atoms differ by 0.05 e or more.", "A Bader charge is not an oxidation state: in a salt it's usually smaller, and in an alloy it also counts how the atoms share the space.", "Our own script averages the atoms' charges, and gives any maximum of the density on a bond between two like atoms of a non-metal or metalloid to those atoms.", "The values leave out spin–orbit coupling.", "The remaining notes are on the crystal's structure and ground state.", "In our tests on oxides, the gap in r²SCAN with a U missed measured ones by 0.5 eV on average, and was about as often too wide as too narrow.", "r²SCAN+U can choose the wrong magnetic order, or give one to a crystal that really has none."], "structure": {"cell": {"a": 5.344, "b": 5.535, "c": 7.78, "beta": 90.23}, "sites": [["Na", "2a", 0.2461, 0, 0.0012], ["Y", "2a", 0.2656, 0.105, 0.5007], ["Co", "2a", 0.2496, 0.5453, 0.7508], ["W", "2a", 0.2393, 0.5398, 0.235], ["O", "2a", 0.0542, 0.2174, 0.7796], ["O", "2a", 0.0787, 0.2407, 0.214], ["O", "2a", 0.1418, 0.5025, 0.4945], ["O", "2a", 0.3312, 0.5733, 0.0118], ["O", "2a", 0.4364, 0.8172, 0.3166], ["O", "2a", 0.4668, 0.846, 0.6861]], "relaxed_in": "r²SCAN+U (U = 2.3 eV on Co and 3 eV on W)", "starting_structure": "a calculated one from the Open Quantum Materials Database"}, "values": {"mean_charges_e": {"Na": 0.89, "Y": 2.26, "Co": 1.44, "W": 3.16, "O": -1.29}, "charges_of_unlike_sites_e": {"O1": -1.24, "O2": -1.25, "O3": -1.37, "O4": -1.2, "O5": -1.33, "O6": -1.34}, "mean_basin_volumes_Å3": {"Na": 8.0, "Y": 11.9, "Co": 9.1, "W": 8.6, "O": 12.9}}, "ground_state": {"method": "r²SCAN+U", "program": "our DFT code", "energy_above_hull_meV_per_atom": 1, "magnetic_order": "antiferromagnetic"}, "run_times": {"this_property": ["Our DFT code, r²SCAN+U single point with Bader charges (40 atoms, 96 k-points, spin-polarised): 2.6 min on 16 vCPUs (AMD EPYC)."]}}